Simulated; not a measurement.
{"formula": "CrRhTaO6", "space_group": "P4_2nm", "property": "plasma frequency and Fermi velocity", "method": {"name": "r²SCAN+U (U = 1 eV on Cr)", "program": "The DFT code and BoltzTraP2 26.3.1", "known_error": "In our tests on 28 metals, its plasma frequencies missed the measured ones by 13% in the median and were mostly too high, most of all in the magnets Fe and FeSn, at 1.7 and 2.6 times the measured."}, "notes": ["BoltzTraP2 interpolated the bands from 256 irreducible k-points. The sums over the Fermi surface are at 300 K, without spin–orbit coupling. The plasma frequency is Drude's, unscreened. All electrons are taken to have one mean free path λ, which isn't calculated. Correlations that make electrons heavier are left out.", "These figures depend on the U, and this method can leave a real Mott insulator metallic.", "These are the figures of the magnetic order that is given, and can change much with that order.", "The remaining notes are on the crystal's structure and ground state.", "The magnetic orders were compared without spin–orbit coupling, which is strong on Rh, and can change which is lowest.", "r²SCAN+U can choose the wrong magnetic order, or give one to a crystal that really has none."], "caution": "Some of these results are doubtful; see the notes after them.", "values": {"plasma_frequency_eV": 0.34, "rms_fermi_velocity_1e5_m_per_s": 0.97, "resistivity_times_mean_free_path_1e-16_ohm_m2": 472, "lowest_plasma_frequency_eV": 0.29, "highest_plasma_frequency_eV": 0.36, "resistivity_times_mean_free_path_along_best_axis_1e-16_ohm_m2": 427, "resistivity_times_mean_free_path_along_worst_axis_1e-16_ohm_m2": 601, "spin_polarisation_of_current_percent": 100}, "structure": {"cell": {"a": 4.608, "c": 9.058}, "sites": [["Cr", "2a", 0, 0, 0], ["Rh", "2a", 0, 0, 0.3349], ["Ta", "2a", 0, 0, 0.6646], ["O", "4c", 0.194, 0.194, 0.1652], ["O", "4c", 0.1962, 0.1962, 0.8338], ["O", "4c", 0.2021, 0.2021, 0.5051]], "relaxed_in": "r²SCAN+U (U = 1 eV on Cr)", "starting_structure": "a calculated one from the Alexandria database"}, "ground_state": {"method": "r²SCAN+U", "program": "dft", "energy_above_hull_meV_per_atom": 38, "magnetic_order": "ferrimagnetic"}, "notes_on_the_results": {"notes": ["The plasma frequency is 0.36 eV in the ab plane and 0.29 along c, with a root mean square of 0.34.", "The resistivity times λ is 427 × 10⁻¹⁶ Ω m² in the ab plane and 601 along c, with a harmonic mean of 472.", "The mean plasma frequency is 0.34 eV for the majority spin and 0.00 eV for the minority spin, which add in squares. In these sums the two spins have 0.05 and 0.00 states per eV and atom. With one relaxation time, the current's spin polarisation is 100%, in favour of the majority spin.", "In this method it has few carriers, whose number rests on a slight overlap of the bands, so these figures are only rough.", "The remaining notes are on the crystal's structure and ground state.", "The crystal comes out as a metal with its U, which suits insulators: a U favours moments, and an order of charges or orbitals that would open a gap can be missed."]}, "run_times": {"this_property": ["r²SCAN+U single point with band energies, 5 runs (18 atoms, 512 k-points, spin-polarised): from 30 s (bands at 50 k-points) to 83 s (bands at 320 k-points) on 16 vCPUs (AMD EPYC), summing to 4.7 min.", "BoltzTraP2, band interpolation and Boltzmann transport, 3 runs (18 atoms, 4 bands): from 2 s (50 irreducible k-points) to 3 s (256 irreducible k-points) on 4 vCPUs (Intel Xeon), summing to 7 s.", "Together these used 76 vCPU-minutes."]}}